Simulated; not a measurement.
{"formula": "CdCo(AsO4)(OH)", "space_group": "Pnma", "property": "electric field gradients and quadrupole couplings", "method": {"name": "r²SCAN+U (U = 2.3 eV on Co)", "program": "dft", "known_error": "In our tests on 74 crystals, none a known magnet or with a U, 83 quadrupole couplings lay typically 10% from the measured ones, but small ones can be far off, and in four salts with nearly degenerate d orbitals Fe's Mössbauer splittings were mostly 1.6 to 3 times too large."}, "notes": ["The gradients are for atoms at rest. Vzz is the tensor's principal value of largest size. A coupling is the size of eQVzz/h, for the isotope's tabulated quadrupole moment Q (Stone, IAEA, INDC(NDS)-0833, 2021). A site's number counts its element's sites in the structure's order.", "The gradients are those of the magnetic state, whose order, uneven filling of the orbitals or slight distortion can give a site a gradient or an asymmetry that the structure's symmetry forbids. Where it makes a site's atoms differ, the largest is given. An NQR line leaves out the hyperfine field of that order, which would split it.", "Our tests had no ²H. Where water or a CH₃, NH₃ or NH₄ group turns, a measured coupling is an average, and can be far smaller.", "The remaining notes are on the crystal's structure and ground state.", "In our tests on oxides, the gap in r²SCAN with a U missed measured ones by 0.5 eV on average, and was about as often too wide as too narrow.", "r²SCAN+U can choose the wrong magnetic order, or give one to a crystal that really has none."], "caution": "The crystal's structure or ground state is in some doubt; see the notes after the results.", "structure": {"cell": {"a": 7.581, "b": 6.078, "c": 8.724}, "sites": [["Cd", "4c", 0.1335, 0.25, 0.3257], ["Co", "4a", 0, 0, 0], ["H", "4c", 0.2634, 0.25, 0.0359], ["As", "4c", 0.1301, 0.25, 0.6729], ["O", "4c", 0.1437, 0.25, 0.0781], ["O", "4c", 0.314, 0.25, 0.5582], ["O", "4c", 0.469, 0.25, 0.9607], ["O", "8d", 0.1217, 0.0163, 0.7797]], "relaxed_in": "r²SCAN+U (U = 2.3 eV on Co)", "starting_structure": "a calculated one from the Materials Project"}, "values": {"sites": {"Cd": {"Vzz_1e21_V_per_m2": -17.0, "asymmetry": 0.5}, "Co": {"Vzz_1e21_V_per_m2": 10.6, "asymmetry": 0.21, "isotope": "59Co", "quadrupole_coupling_size_MHz": 108, "highest_NQR_line_MHz": 23.0}, "H": {"Vzz_1e21_V_per_m2": 3.43, "asymmetry": 0.01, "isotope": "2H", "quadrupole_coupling_size_MHz": 0.237, "highest_NQR_line_MHz": 0.178}, "As": {"Vzz_1e21_V_per_m2": 4.04, "asymmetry": 0.47, "Vzz_axis": "at 67° to its shortest bond (to O)", "isotope": "75As", "quadrupole_coupling_size_MHz": 30.4, "highest_NQR_line_MHz": 15.8}, "O1": {"Vzz_1e21_V_per_m2": 8.5, "asymmetry": 0.33, "isotope": "17O", "quadrupole_coupling_size_MHz": 5.26, "highest_NQR_line_MHz": 1.54}, "O2": {"Vzz_1e21_V_per_m2": 12.2, "asymmetry": 0.04, "isotope": "17O", "quadrupole_coupling_size_MHz": 7.54, "highest_NQR_line_MHz": 2.26}, "O3": {"Vzz_1e21_V_per_m2": 12.3, "asymmetry": 0.5, "isotope": "17O", "quadrupole_coupling_size_MHz": 7.6, "highest_NQR_line_MHz": 2.18}, "O4": {"Vzz_1e21_V_per_m2": 13.1, "asymmetry": 0.13, "isotope": "17O", "quadrupole_coupling_size_MHz": 8.12, "highest_NQR_line_MHz": 2.43}}}, "ground_state": {"method": "r²SCAN+U", "program": "dft", "energy_above_hull_meV_per_atom": 0, "magnetic_order": "antiferromagnetic"}, "notes_on_the_results": {"notes": ["By Löwdin's projections, As's p orbital along the axis of Vzz holds 0.67 electrons, and the two across it 0.68 each on average. These counts move charge from anions to cations, so they compare only between sites with like neighbours, and to about 0.03 electron. In our tests an imbalance of under 0.2 electron followed the gradient poorly.", "The remaining notes are on the crystal's structure and ground state.", "The electrons with a U may settle in several states, and this is the lowest that a search found in this cell."]}, "run_times": {"this_property": ["r²SCAN+U single point with electric field gradients (36 atoms, 120 k-points, spin-polarised): 2.6 min on 16 vCPUs (Intel Xeon).", "r²SCAN+U single point (36 atoms, 120 k-points, spin-polarised): 64 s on 16 vCPUs (AMD EPYC).", "Together these used 59 vCPU-minutes."]}}